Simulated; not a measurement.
{"formula": "LiCeCuS3", "space_group": "P2_1/m", "property": "orbital make-up of the electronic states", "method": {"name": "r²SCAN, with Löwdin's projections of the states", "program": "our DFT code", "known_error": "In our tests on 61 crystals, our DFT code and VASP agreed within 0.05 eV on a centre and 1 point on a share nine times in ten, but another choice of orbitals often changes a share by 10 to 60% of itself, and typically moves a centre by 0.1 eV, or by 0.3 for an early metal's d and 0.7 for a metal's p."}, "notes": ["Our DFT code projects the states on free atoms' orbitals, made orthogonal by Löwdin's method, and our own script averages over energy, so counts and shares are approximate.", "A shell's centre is the mean energy of the middle 80% of its filled states, over all its element's atoms, and its marks are the means around their 10% and 90% points. Its count includes its share of the bonds, so a formally empty shell has one too.", "Energies are from the valence-band top, and states are counted down to −12 eV, or −17 for Ce 5d and S 3p. A shell may have gaps between its marks, so its centre is a mean and needn't be a level. Weight in a distant band can pull a mark far out, and the centre too.", "The shares of the highest filled and the lowest empty state are means over any states that are degenerate with them. Those within 0.3 eV can differ, since a flatter band nearby can outweigh that state.", "The rest of the states lies in shells that aren't named, such as most elements' outer s, or in no orbital, as between the atoms. Most metals' empty p shells aren't projected on, so their neighbours' counts and shares take in part of that weight.", "The d shell of Ce is wide enough to take in part of the neighbours' states, so its weight in the filled states can be too high.", "These states are calculated without spin–orbit coupling, which would split Ce 4f.", "The remaining notes are on the crystal's structure and ground state.", "r²SCAN leaves the 4f electron of trivalent Ce at the Fermi level, which can make an insulator a metal. A partly filled 4f shell has several states in r²SCAN, and a calculation can end in one that is up to 0.1 eV per atom above the lowest.", "r²SCAN puts Cu's and Ag's filled d levels too high, so such a compound's gap is typically 0.6 to 1.1 eV too narrow, and can close."], "caution": "The crystal's structure or ground state is in some doubt; see the notes after the results.", "structure": {"cell": {"a": 7.559, "b": 3.766, "c": 8.274, "beta": 103.22}, "sites": [["Li", "2e", 0.1513, 0.25, 0.1476], ["Ce", "2e", 0.6913, 0.25, 0.2321], ["Cu", "2e", 0.5958, 0.25, 0.5918], ["S", "2e", 0.081, 0.25, 0.8373], ["S", "2e", 0.2697, 0.25, 0.4935], ["S", "2e", 0.5892, 0.25, 0.8647]], "relaxed_in": "r²SCAN", "starting_structure": "a calculated one from the Alexandria database"}, "values": {"filled_shells": {"Ce 5d": {"electrons_per_atom": 2.1, "centre_eV": null, "lower_mark_eV": null, "upper_mark_eV": -1.3}, "Ce 4f": {"electrons_per_atom": 1.0, "centre_eV": -1.27, "lower_mark_eV": -3.0, "upper_mark_eV": -0.3}, "Cu 3d": {"electrons_per_atom": 9.6, "centre_eV": -2.35, "lower_mark_eV": -4.1, "upper_mark_eV": -0.8}, "S 3p": {"electrons_per_atom": 4.7, "centre_eV": -2.74, "lower_mark_eV": -4.7, "upper_mark_eV": -0.9}}, "shares_within_0.3_eV_of_the_valence_band_top_percent": {"S 3p": 44, "Cu 3d": 32, "Ce 4f": 19, "Ce 5d": 3, "the rest": 2}, "shares_within_0.3_eV_of_the_conduction_band_bottom_percent": {"Ce 4f": 95, "S 3p": 2, "Ce 5d": 1, "Cu 3d": 1, "the rest": 1}, "shares_of_the_highest_filled_state_percent": {"S 3p": 46, "Cu 3d": 29, "Ce 4f": 20, "Ce 5d": 3, "the rest": 2}, "shares_of_the_lowest_empty_state_percent": {"Ce 4f": 99, "the rest": 1}}, "ground_state": {"method": "r²SCAN", "program": "our DFT code", "energy_above_hull_meV_per_atom": 33, "magnetic_order": "none"}, "notes_on_the_results": {"notes": ["Part of Ce 5d lies far down, among the s bands, which pull its lower mark down to −12.3 eV, and can pull its centre too, which comes out at −4.08 eV, so neither is given as a value.", "The remaining notes are on the crystal's structure and ground state.", "Its Ce comes out tetravalent, with no moment, which is doubtful in a compound without N, O, F or Cl: in our tests Ce was trivalent in all 30 such compounds that had a gap and a measured structure, though most of their formulas ask for that. So the real crystal, if it exists, may have moments on Ce, and then a narrower gap or none, whatever the method's usual error."]}, "run_times": {"this_property": ["Our DFT code, r²SCAN single point with density of states (12 atoms, 128 k-points, 840-point k-mesh for the density of states): 46 s on 16 vCPUs (Intel Xeon)."]}}